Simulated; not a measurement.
{"formula": "BaAu2SnS4", "space_group": "C222_1", "property": "point defect", "of": {"defect": "Au on Ba's site"}, "method": {"name": "DD-RSH-CAM supercell at one k-point, with the atoms held where r²SCAN+rVV10 left them after a search in PBEsol, and corrected for its size", "program": "VASP 6.6.1, with our DFT code for the band gap and the permittivities, and pydefect 0.10.1 for the correction", "known_error": "This sort of defect wasn't checked systematically, but donors' levels deeper than 0.1 eV were 0.4 eV from measured ones on average, and anion vacancies' 0.2 eV."}, "notes": ["Charges from +1 to −3 were calculated, in a supercell of 48 atoms whose images lie 11.0 Å apart. There, at one mean-value k-point, away from Γ, VASP relaxed 22 defect structures with PBEsol, and then, with r²SCAN+rVV10, the best at each charge that the defect held. A relaxation stops, often at its first step in the second functional, once it is predicted to gain under 4 meV more in the first or 8 meV in the second, and that gain is counted. One that runs out of steps may have up to 50 meV left. The size correction (after Kumagai and Oba) uses a static permittivity of 9.9 to 13.0 by axis.", "VASP then ran DD-RSH-CAM on five of the defect's structures and on the perfect cell, with the atoms held. Those are the states that were stable in r²SCAN or might become so, with any other spin that lay lowest in PBEsol but that neither of the two could hold, and the hybrid hasn't tested any other charge. The valence-band top is the perfect cell's highest level, moved by r²SCAN's step from its k-point to the true top, and the gap of 1.8 eV is DD-RSH-CAM's by our DFT code. These values leave out spin–orbit coupling, which narrows the ground state's gap by 0.08 eV. DD-RSH-CAM's share of exact exchange falls from 100% at short range to 15% at long range, which is the inverse of the crystal's electronic permittivity, and is half way between at 0.4 Å. Where a band edge is made of d levels whose shell isn't full, DD-RSH-CAM's gap can be far too wide: by 1 to 3 eV in the monoxides from MnO to NiO (Liu et al., 2020, J. Phys.: Condens. Matter 32, 015502). In our tests it is 0.7 eV too wide in TiO₂, whose shell is empty, and in LiCoO₂, whose cobalt has no moment, it is 6.5 eV where HSE06 gives 4.2."], "caution": "Some of these results are doubtful; see the notes after them.", "structure": {"cell": {"a": 6.709, "b": 10.991, "c": 10.955}, "sites": [["Ba", "4b", 0, 0.2201, 0.25], ["Au", "8c", 0.003, 0.0932, 0.5971], ["Sn", "4a", 0.499, 0, 0], ["S", "8c", 0.2152, 0.3222, 0.0055], ["S", "8c", 0.2137, 0.4885, 0.3202]], "relaxed_in": "r²SCAN+rVV10", "starting_structure": "a calculated one from the Open Quantum Materials Database"}, "values": {"host_band_gap_eV": 1.82, "stable_charges": [0, -1], "transition_levels": [{"charges": "0/-1", "above_valence_band_eV": 0.34, "below_conduction_band_eV": 1.48}]}, "ground_state": {"method": "r²SCAN+rVV10", "program": "our DFT code", "energy_above_hull_meV_per_atom": 0, "magnetic_order": "none"}, "notes_on_the_results": {"notes": ["As the Fermi level rises through the gap, the defect's charge goes from 0 to −1. (0/−1) lies 0.34 eV above the valence-band top and 1.48 eV below the conduction-band bottom. No positive state was found to be stable in the gap (though the crossing (+1/0) lies only 0.09 eV inside the valence band).", "Counting from the valence-band top, the study from r²SCAN+rVV10's energies, in HSE06's gap of 1.5 eV, has (0/−1) at 0.23 eV; (−1/−2) at 1.37 eV. That puts (0/−1) 1.24 eV and (−1/−2) 0.11 eV below HSE06's conduction-band bottom.", "At a charge of −1, it has 4 S at 2.44 to 3.45 Å and 2 Au at 2.86 to 2.94 Å, where Ba had 8 S at 3.24 to 3.42 Å and 2 Au at 3.83 Å (of which 2 Au are now 4.18 to 4.26 Å away and 4 S are now 4.66 to 5.08 Å away), and lies 2.2 Å off the site. At a charge of 0, with one unpaired electron and 52% of the atoms' spin on one Au and one S, it has 4 S at 2.50 to 2.62 Å and 1 Au at 4.02 Å, where Ba had 8 S at 3.24 to 3.42 Å and 2 Au at 3.83 Å (of which 1 Au is now 4.28 Å away and 4 S are now 4.14 to 4.58 Å away), and lies 1.5 Å off the site.", "At a charge of −3 at least one starting structure didn't settle, or rearranged the whole cell, and is left out. Where Au has a partly filled d or f shell, its levels are less sure, since its structures and spins come from semilocal functionals, and a hybrid too can misplace such a shell. Not every starting structure settled in the search for a distortion that traps a hole at a charge of −3, so a lower state at a charge of −2 may have been missed.", "At a charge of −1 it has moved so far that it is really an interstitial beside a vacancy. Only the nearest neighbours are listed, so longer bonds may be left out.", "The remaining notes are on the crystal's structure and ground state.", "At its size, the gap in r²SCAN+rVV10 is typically 20 to 40% too narrow, by our tests, and can be under half the real one."]}, "run_times": {"this_property": ["Our DFT code, r²SCAN DFPT permittivity and Born charges with their ground state (16 atoms, 75 k-points, further k-points of its own for the field's response): 72 s on 16 vCPUs (AMD EPYC).", "Our DFT code, RPA@r²SCAN dielectric matrix at one q-point with its ground state (16 atoms, 3 k-points, 1,685 empty bands, 150 eV screening cutoff): 1.9 min on 16 vCPUs (AMD EPYC).", "Our DFT code, DD-RSH-CAM single point (16 atoms, 63 k-points): 2.8 min on 32 vCPUs (AMD EPYC).", "Our DFT code, DD-RSH-CAM's screened stand-in single point with band energies (16 atoms, 63 k-points, bands at 2 k-points): 3.4 min on 32 vCPUs (AMD EPYC).", "Our DFT code, r²SCAN single point, 2 runs (16 atoms): 16 s (32 k-points) and 35 s (108 k-points) on 4 vCPUs (AMD EPYC).", "Our DFT code, r²SCAN single point with band energies (16 atoms, 32 k-points, bands at 54 k-points): 18 s on 16 vCPUs (AMD EPYC).", "Our DFT code, r²SCAN single point with band energies, 2 runs (16 atoms): 30 s (63 k-points, bands at 4 k-points) and 47 s (32 k-points, bands at 8 k-points) on 4 vCPUs.", "Our DFT code, HSE06 single point with band energies (16 atoms, 63 k-points, bands at 1 k-point): 1.9 min on 32 vCPUs (AMD EPYC).", "Our DFT code, r²SCAN DFPT Γ-point phonons, permittivity and Born charges with their ground state (16 atoms, 75 k-points, further k-points of its own for the field's response): 2.8 min on 16 vCPUs (AMD EPYC).", "pydefect, finite-size charge corrections, 26 runs: 2 to 4 s each on 4 vCPUs (Intel Xeon), summing to 64 s.", "Its runs, timed or not, include those on the perfect crystal, and the semilocal search for the defect's structures."]}}